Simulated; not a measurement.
{"formula": "In2NpBr4F2", "space_group": "C2/m", "property": "electric field gradients and quadrupole couplings", "method": {"name": "r²SCAN+rVV10", "program": "dft", "known_error": "In our tests on 74 crystals, none a known magnet or with a U, 83 quadrupole couplings lay typically 10% from the measured ones, but small ones can be far off, and in four salts with nearly degenerate d orbitals Fe's Mössbauer splittings were mostly 1.6 to 3 times too large."}, "notes": ["The gradients are for atoms at rest. Vzz is the tensor's principal value of largest size. A coupling is the size of eQVzz/h, for the isotope's tabulated quadrupole moment Q (Stone, IAEA, INDC(NDS)-0833, 2021).", "Spin–orbit coupling is left out, which can move the gradients at and beside In and Np. In our tests it moved some heavy elements' by next to nothing, and Bi's in Bi₂Se₃ by over half.", "The gradients are those of the magnetic state, whose order, uneven filling of the orbitals or slight distortion can give a site a gradient or an asymmetry that the structure's symmetry forbids. Where it makes a site's atoms differ, the largest is given. An NQR line leaves out the hyperfine field of that order, which would split it.", "The remaining notes are on the crystal's structure and ground state.", "A partly filled 5f shell has several states in r²SCAN, and a calculation can end in one that is up to 0.1 eV per atom above the lowest, with another gap and another ranking of the magnetic orders.", "The ground state's moments on neptunium are the spins alone, without the orbital moments that spin–orbit coupling brings. The real moments on neptunium, and their order, may be quite different, or they may vanish.", "r²SCAN puts the filled 5f levels of neptunium too high and the empty ones too low, so the real gap may be much wider than r²SCAN's, as it was by 1.5 to 2 eV in our tests of three dioxides.", "r²SCAN+rVV10 can choose the wrong magnetic order, or give one to a crystal that really has none."], "caution": "The crystal's structure or ground state is in some doubt; see the notes after the results.", "structure": {"cell": {"a": 11.675, "b": 7.744, "c": 5.719, "beta": 100.49}, "sites": [["In", "4i", 0.3082, 0, 0.6642], ["Np", "2a", 0, 0, 0], ["Br", "8j", 0.1122, 0.2557, 0.7812], ["F", "4i", 0.1414, 0, 0.2871]], "relaxed_in": "r²SCAN+rVV10", "starting_structure": "a calculated one from the Alexandria database"}, "values": {"sites": {"In": {"Vzz_1e21_V_per_m2": -2.71, "asymmetry": 0.23, "isotope": "115In", "quadrupole_coupling_size_MHz": 50.6, "highest_NQR_line_MHz": 8.4}, "Np": {"Vzz_1e21_V_per_m2": null}, "Br": {"Vzz_1e21_V_per_m2": -12.8, "asymmetry": 0.65, "Vzz_axis": "at 86° to its shortest bond (to Np)", "isotope": "79Br", "quadrupole_coupling_size_MHz": 95.7, "highest_NQR_line_MHz": 51.1}, "F": {"Vzz_1e21_V_per_m2": 5.1, "asymmetry": 0.14}}}, "ground_state": {"method": "r²SCAN+rVV10", "program": "dft", "energy_above_hull_meV_per_atom": 176, "magnetic_order": "ferromagnetic", "kind_of_order_is_decided_in_this_method": false}, "notes_on_the_results": {"notes": ["In 10²¹ V/m², Vzz comes out as −46.3 (asymmetry 0.05) at Np. That isn't given as a value, since the f shell may be partly filled, and this calculation can't be relied on for which of its orbitals are filled.", "By Löwdin's projections, Br's p orbital along the axis of Vzz holds 1.85 electrons, and the two across it 1.72 each on average. These counts move charge from anions to cations, so they compare only between sites with like neighbours, and to about 0.03 electron. In our tests an imbalance of under 0.2 electron followed the gradient poorly.", "The remaining notes are on the crystal's structure and ground state.", "The crystal's relaxation moved far from the starting structure.", "The magnetic order is undecided, since the lowest states are too close to rank with confidence.", "The gap depends on the order: in r²SCAN+rVV10 and on the same k-points, another state, with opposed spins and no net moment, has a gap that is 0.07 eV wider."]}, "run_times": {"this_property": ["r²SCAN+rVV10 single point with electric field gradients (9 atoms, 196 k-points, spin-polarised): 69 s on 16 vCPUs (Intel Xeon).", "r²SCAN+rVV10 single point (9 atoms, 196 k-points, spin-polarised): 46 s on 16 vCPUs (Intel Xeon).", "Together these used 31 vCPU-minutes."]}}